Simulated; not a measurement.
{"formula": "CuAsSe", "space_group": "P-3m1", "property": "plasma frequency and Fermi velocity", "method": {"name": "r²SCAN", "program": "The DFT code and BoltzTraP2 26.3.1", "known_error": "In our tests on 28 metals, its plasma frequencies missed the measured ones by 13% in the median and were mostly too high, most of all in the magnets Fe and FeSn, at 1.7 and 2.6 times the measured."}, "notes": ["BoltzTraP2 interpolated the bands from 1103 irreducible k-points. The sums over the Fermi surface are at 300 K, without spin–orbit coupling. The plasma frequency is Drude's, unscreened. All electrons are taken to have one mean free path λ, which isn't calculated. Correlations that make electrons heavier are left out."], "caution": "The crystal's structure or ground state is in some doubt; see the notes after the results.", "values": {"plasma_frequency_eV": 3.16, "rms_fermi_velocity_1e5_m_per_s": 5.41, "resistivity_times_mean_free_path_1e-16_ohm_m2": 27.7, "lowest_plasma_frequency_eV": 3.02, "highest_plasma_frequency_eV": 3.23, "resistivity_times_mean_free_path_along_best_axis_1e-16_ohm_m2": 26.4, "resistivity_times_mean_free_path_along_worst_axis_1e-16_ohm_m2": 30.7}, "structure": {"cell": {"a": 3.918, "c": 9.691}, "sites": [["Cu", "2d", "1/3", "2/3", 0.1957], ["As", "2d", "1/3", "2/3", 0.4381], ["Se", "2c", 0, 0, 0.1278]], "relaxed_in": "r²SCAN", "starting_structure": "a calculated one from the Alexandria database"}, "ground_state": {"method": "r²SCAN", "program": "dft", "energy_above_hull_meV_per_atom": 65, "magnetic_order": "none"}, "notes_on_the_results": {"notes": ["The plasma frequency is 3.23 eV in the ab plane and 3.02 along c, with a root mean square of 3.16. On their own k-mesh, these sums have 0.28 states per eV and atom at the Fermi level.", "The resistivity times λ is 26.4 × 10⁻¹⁶ Ω m² in the ab plane and 30.7 along c, with a harmonic mean of 27.7.", "The remaining notes are on the crystal's structure and ground state.", "The crystal lies 65 meV per atom above another structure of this formula, one from the Materials Project in space group Pnma.", "Another structure of this formula, a measured one (COD 1528199) in space group Pbcn, lies 61 meV per atom below the crystal."]}, "run_times": {"this_property": ["r²SCAN single point with band energies, 2 runs (6 atoms, 400 k-points): 10 s (bands at 69 k-points) and 19 s (bands at 204 k-points) on 4 vCPUs (AMD EPYC).", "r²SCAN single point with band energies, 5 runs (6 atoms, 400 k-points): from 6 s (bands at 320 k-points) to 16 s (bands at 1,103 k-points) on 16 vCPUs (AMD EPYC), summing to 46 s.", "BoltzTraP2, band interpolation and Boltzmann transport, 4 runs (6 atoms, 5 bands): from 6 s (69 irreducible k-points) to 15 s (1,103 irreducible k-points) on 4 vCPUs (AMD EPYC), summing to 38 s.", "Together these used 17 vCPU-minutes."]}}